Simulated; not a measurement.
{"formula": "Ca5Sn2As6", "space_group": "Pbam", "property": "point defect", "of": {"defect": "Li on Ca's site", "site": ["Ca", "4g", 0.1234, 0.2396, 0]}, "method": {"name": "HSE06 supercell at one k-point, with the atoms held where r²SCAN+rVV10 left them after a search in PBEsol, and corrected for its size", "program": "VASP 6.6.1, with our DFT code for the band gap and the permittivities, and pydefect 0.10.1 for the correction"}, "notes": ["Only the nearest neighbours are listed, so longer bonds may be left out.", "A shallow level's depth isn't the hybrid's own, since the model takes its mass and permittivity from the study in r²SCAN."], "caution": "Some of these results are doubtful; see the notes after them.", "structure": {"cell": {"a": 11.806, "b": 13.577, "c": 4.124}, "sites": [["Ca", "2a", 0, 0, 0], ["Ca", "4g", 0.1234, 0.2396, 0], ["Ca", "4g", 0.128, 0.5656, 0], ["Sn", "4h", 0.2141, 0.8927, 0.5], ["As", "4g", 0.1259, 0.7982, 0], ["As", "4h", 0.0674, 0.3877, 0.5], ["As", "4h", 0.1693, 0.0808, 0.5]], "relaxed_in": "r²SCAN+rVV10", "starting_structure": "a calculated one from the Materials Project"}, "values": {"host_band_gap_eV": 0.8, "stable_charges": [0, -1], "transition_levels": [{"charges": "0/-1", "above_valence_band_eV": 0.01, "below_conduction_band_eV": 0.79, "kind": "shallow acceptor"}]}, "ground_state": {"method": "r²SCAN+rVV10", "program": "our DFT code", "energy_above_hull_meV_per_atom": 0, "magnetic_order": "none"}, "notes_on_the_results": {"notes": ["Charges from +1 to −1 were calculated, in a supercell of 78 atoms whose images lie 11.8 Å apart. There, at one mean-value k-point, away from Γ, VASP relaxed ten defect structures with PBEsol, and then, with r²SCAN+rVV10, the best at each charge that the defect held. A relaxation stops, often at its first step in the second functional, once it is predicted to gain under 4 meV more in the first or 8 meV in the second, and that gain is counted. One that runs out of steps may have up to 50 meV left. The size correction (after Kumagai and Oba) uses a static permittivity of 18 to 21 by axis. Of three sites it is on the one that is lowest at a charge of −1, by 0.07 and 0.12 eV in PBEsol. Its other charges were started only there, and on another site its levels may differ.", "VASP then ran HSE06 on two of the defect's structures and on the perfect cell, with the atoms held. Those are the states that were stable in r²SCAN or might become so, and the hybrid hasn't tested any other charge. The valence-band top is the perfect cell's highest level, moved by r²SCAN's step from its k-point to the true top, and the gap of 0.8 eV is HSE06's by our DFT code. These values leave out spin–orbit coupling, which hardly changes the ground state's gap.", "As the Fermi level rises through the gap, the defect's charge goes from 0 to −1. (0/−1) is shallow: no deeper state of its hole was found, and a hydrogen-like model with a calculated band mass of 0.36 free-electron masses binds it by roughly 0.013 eV. No positive state was found to be stable in the gap.", "Counting from the valence-band top, the study from r²SCAN+rVV10's energies, in the same gap, has (0/−1) shallow, about 0.013 eV from the valence-band top by a hydrogen-like model.", "At a charge of −1, it has 6 As at 2.86 to 3.10 Å, 2 Sn at 3.42 Å and 1 Ca at 3.51 Å, where Ca had 6 As at 2.96 to 3.06 Å, 2 Sn at 3.50 Å and 1 Ca at 3.56 Å.", "In HSE06 some of the charge is in a band at a charge of 0, so that state is left out.", "These further numbers aren't settled. A state at a charge of 0 isn't counted, since some of the charge is in a band. If it is counted, then by HSE06's own states, at 0 and −1, (0/−1) lies 0.03 eV inside the valence band. The energy of so spread a hole depends on the cell. At its one k-point, the perfect crystal's highest filled level lies 0.25 eV below the valence-band top, and the hole gains up to 0.07 eV by exchange with itself.", "The remaining notes are on the crystal's structure and ground state.", "At its size, the gap in r²SCAN+rVV10 is typically 20 to 40% too narrow, by our tests, and can be under half the real one."], "on_the_method": {"known_error": "Only two deep acceptors' levels were checked, which were 0.06 and 0.13 eV deeper than measured."}}, "run_times": {"this_property": ["Our DFT code, r²SCAN single point (26 atoms, 20 k-points): 49 s on 4 vCPUs (AMD EPYC).", "Our DFT code, r²SCAN single point (26 atoms, 72 k-points): 22 s on 16 vCPUs (AMD EPYC).", "Our DFT code, r²SCAN single point with band energies, 2 runs (26 atoms, 40 k-points): 20 s (bands at 21 k-points) and 45 s (bands at 75 k-points) on 16 vCPUs (AMD EPYC).", "Our DFT code, HSE06 single point with band energies (26 atoms, 24 k-points, bands at 7 k-points): 7.2 min on 32 vCPUs (AMD EPYC).", "Our DFT code, r²SCAN single point with band energies (26 atoms, 32 k-points, bands at 4 k-points): 47 s on 4 vCPUs (AMD EPYC).", "Our DFT code, r²SCAN DFPT Γ-point phonons, permittivity and Born charges with their ground state (26 atoms, 72 k-points, further k-points of its own for the field's response): 9.7 min on 16 vCPUs (AMD EPYC).", "pydefect, finite-size charge corrections, 10 runs: 2 to 3 s each on 4 vCPUs, summing to 21 s.", "Its runs, timed or not, include those on the perfect crystal, and the semilocal search for the defect's structures."]}}